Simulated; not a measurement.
{"material": "amorphous Sb₃₁As₂₆Se₃₂Te₁₁", "family": "infrared chalcogenide glasses", "design": {"base": "Se", "second": "Te", "second_percent": 11, "third": "Sb", "third_percent": 31, "fourth": "As", "fourth_percent": 26}, "nominal_atomic_percent": {"As": 26.0, "Sb": 31.0, "Se": 32.0, "Te": 11.0}, "method": "One cell of this glass, which learned potentials quenched from the melt and DFT then relaxed. One cell's values scatter about the glass's. The melts were cooled under a load, which was chosen to bring six trial glasses near their measured densities. So fast a quench leaves more disorder than a real glass has, and the composition may really crystallise or unmix. VASP then calculated the cells in r²SCAN+rVV10 at one k-point, without spin. A cell counts as relaxed if no force is over 0.15 eV/Å. A learned potential proposes how the ions follow a strain or a field, and directions in which it slides are pinned. That can leave one cell's modulus a fifth too high. The moduli are Voigt's averages, an upper bound. Neighbours are counted within 0.4 Å of the sum of their covalent radii but not across four-membered rings, and their means are over the atoms. The mean bond length averages each kind of bond's median. The formation energy is from the elements' crystals and molecules, whose runs had their own cutoff and k-meshes, with no correction. The electrons' responses are plain r²SCAN's. The spectrum is of independent electrons on a finer mesh, with the empty bands raised by HSE06's shift. Tauc's line is fitted where α is 100,000 to 400,000 per cm. The index is at 1550 nm, from that spectrum alone. The index leaves out the defects' absorption, below the Tauc gap or under 0.25 eV in r²SCAN. A nearly gapless cell's index can be a fifth from the others'.", "check_against_measurements": {"summary": "Against measurements on chalcogenide films and glasses, this method's mean error, and its root-mean-square error in a change, were: density 3% low and 4% (32 cases, and 1 with no value); Young's modulus 14% low and 20% (32 cases); index 7% high and 11% (18 cases); dielectric constant κ 4% high and 24% (8 cases, and 2 with no value); Tauc gap 22% low and 29% (27 cases). Over amorphous materials of all sorts, they were 1% high and 2% for 50 bond lengths, and 1% high and 13% for 53 coordination numbers. Between like materials the Tauc gap did no better than predicting no change. There were too few cases to judge dielectric constant κ. No formation energy or thermal conductivity was compared.", "properties": {"density": {"bar": "met", "least_change_taken_as_resolved": "10%"}, "Young's modulus": {"bar": "missed, with an error in a change of 20%, against a bar of 13% and 44% for predicting no change", "least_change_taken_as_resolved": "22%"}, "refractive index": {"bar": "missed, with an error in a change of 11%, against a bar of 3.5% and 22% for predicting no change", "least_change_taken_as_resolved": "13%"}, "mean bond length": {"bar": "missed, with an error in a change of 2.7% among films, against a bar of 2% and 22% for predicting no change", "least_change_taken_as_resolved": "4%"}, "mean coordination number": {"bar": "missed, with an error in a change of 13% (15% among films), against a bar of 10% and 69% for predicting no change", "least_change_taken_as_resolved": "17%"}}, "failed": {"Tauc gap, between like materials": "an error in a change of 29%, against a bar of 9% and 24% for predicting no change"}}, "atoms_in_the_cell": {"As": 26, "Sb": 30, "Se": 32, "Te": 11}, "density_g_per_cm3": 5.234, "youngs_modulus_gpa": 19.951, "mean_coordination": 2.687, "mean_bond_length_angstrom": 2.647, "formation_energy_ev_per_atom": -0.038, "refractive_index": 4.165, "tauc_gap_ev": 0.813, "bulk_modulus_gpa": 17.451, "shear_modulus_gpa": 7.618, "hse06_gap_between_levels_at_gamma_ev": 0.732, "failures": ["It gave no response to a field. Its ε∞ was very uneven or far too large, as a level in the gap can make it, and is left out."], "structure_from_the_learned_potential": {"cubic_cell_side_angstrom": 14.437, "positions_angstrom": {"As": [[12.883, 8.188, 0.059], [10.993, 11.351, 13.005], [13.755, 14.4, 12.167], [6.153, 10.62, 3.662], [3.382, 7.723, 11.626], [11.36, 0.28, 12.735], [14.288, 2.332, 12.705], [5.656, 8.554, 13.765], [8.398, 11.081, 1.486], [4.798, 10.552, 1.582], [11.55, 13.151, 0.164], [1.209, 14.24, 8.993], [10.176, 9.884, 0.346], [1.894, 11.995, 9.909], [12.493, 8.042, 2.555], [0.347, 5.108, 2.984], [2.998, 13.242, 11.784], [5.66, 6.785, 11.995], [11.962, 2.543, 13.574], [0.49, 7.602, 2.804], [12.4, 4.772, 2.508], [2.574, 10.356, 2.601], [13.319, 0.089, 9.779], [2.348, 1.021, 10.847], [14.144, 2.626, 8.477], [2.373, 12.586, 3.601]], "Sb": [[8.107, 10.005, 10.751], [2.926, 3.08, 6.408], [11.675, 3.065, 7.507], [9.408, 7.019, 8.404], [6.641, 1.813, 0.624], [2.17, 11.746, 6.168], [4.654, 1.345, 9.471], [0.072, 13.941, 2.95], [14.327, 11.25, 11.496], [11.667, 7.912, 11.884], [4.879, 11.513, 8.613], [8.458, 2.169, 5.469], [8.987, 5.784, 4.052], [12.562, 6.613, 5.757], [9.106, 13.632, 1.114], [9.213, 4.894, 0.086], [13.483, 3.988, 10.729], [9.517, 14.292, 8.574], [1.149, 7.931, 0.178], [2.393, 2.347, 1.928], [7.218, 9.283, 6.483], [5.705, 2.914, 11.669], [9.75, 11.196, 3.844], [4.457, 5.206, 13.778], [5.776, 5.181, 5.957], [12.105, 2.198, 1.769], [12.515, 11.221, 6.522], [0.847, 6.996, 9.166], [7.953, 3.712, 9.395], [4.487, 14.109, 2.812]], "Se": [[9.087, 5.704, 10.669], [10.312, 9.333, 9.469], [6.323, 12.94, 4.191], [4.876, 12.743, 0.682], [10.07, 13.784, 3.546], [8.93, 12.155, 12.005], [4.26, 9.88, 12.275], [1.247, 10.541, 0.593], [1.306, 5.202, 11.034], [1.305, 0.321, 0.719], [10.205, 7.785, 5.291], [7.421, 11.533, 7.992], [3.321, 7.835, 9.222], [6.736, 7.696, 8.427], [11.718, 4.107, 4.786], [4.206, 7.358, 0.901], [12.139, 5.961, 8.263], [7.806, 1.733, 12.725], [6.654, 6.942, 4.228], [3.968, 13.445, 7.099], [6.152, 2.928, 4.59], [9.51, 2.88, 1.793], [11.181, 0.412, 6.72], [9.232, 6.906, 1.697], [4.253, 3.854, 8.526], [6.469, 4.448, 0.923], [7.392, 0.882, 7.458], [1.074, 4.329, 0.818], [14.421, 8.655, 11.24], [8.715, 4.459, 6.907], [3.397, 5.114, 4.839], [0.766, 1.77, 4.007]], "Te": [[14.29, 9.142, 6.709], [12.478, 10.671, 3.094], [5.526, 13.047, 10.94], [10.306, 2.251, 10.053], [4.145, 1.532, 13.7], [12.324, 5.71, 13.793], [14.226, 13.406, 6.133], [4.518, 9.568, 5.588], [8.948, 8.286, 13.062], [0.676, 4.614, 7.034], [12.336, 12.069, 9.563]]}}, "structure_relaxed_by_dft": {"cubic_cell_side_angstrom": 14.461, "positions_angstrom": {"As": [[13.014, 8.217, 0.099], [11.145, 11.371, 13.059], [13.654, 0.023, 12.151], [6.25, 10.649, 3.753], [3.454, 7.885, 11.648], [11.268, 0.336, 12.716], [14.258, 2.367, 12.761], [5.862, 8.756, 13.67], [8.629, 10.825, 1.638], [4.927, 10.631, 1.636], [11.513, 13.238, 0.159], [1.208, 14.282, 9.122], [10.437, 9.809, 0.363], [1.942, 12.071, 10.082], [12.782, 7.926, 2.547], [0.663, 4.979, 3.048], [3.166, 13.339, 11.881], [5.811, 7.006, 11.874], [11.913, 2.576, 13.574], [0.781, 7.495, 2.91], [12.749, 4.795, 2.389], [2.692, 10.21, 2.621], [13.276, 14.457, 9.743], [2.281, 1.048, 11.041], [14.155, 2.68, 8.553], [2.2, 12.423, 3.629]], "Sb": [[8.171, 10.016, 10.686], [2.919, 3.326, 6.453], [11.66, 3.045, 7.468], [9.162, 6.968, 8.27], [6.482, 1.773, 0.609], [1.945, 11.714, 6.23], [4.474, 1.511, 9.547], [14.341, 13.987, 3.033], [0.104, 11.374, 11.881], [11.456, 7.329, 11.3], [4.845, 11.619, 8.591], [8.154, 1.864, 5.419], [9.161, 5.71, 3.891], [12.583, 6.733, 5.724], [9.085, 13.422, 1.278], [9.276, 4.851, 0.025], [13.533, 4.041, 10.789], [9.418, 14.318, 8.714], [1.2, 7.74, 0.242], [2.457, 2.097, 1.866], [7.147, 9.254, 6.502], [6.013, 3.025, 11.484], [10.246, 11.015, 4.038], [4.669, 5.325, 13.645], [5.969, 5.18, 6.064], [12.193, 2.241, 1.725], [12.119, 11.559, 6.72], [0.63, 7.227, 9.451], [7.751, 3.637, 9.208], [4.33, 14.032, 3.177]], "Se": [[9.058, 5.742, 10.59], [10.231, 9.26, 9.176], [6.405, 12.955, 4.3], [4.777, 12.878, 0.92], [10.317, 13.593, 3.583], [9.042, 12.064, 12.088], [4.403, 10.041, 12.189], [1.496, 10.369, 0.517], [1.289, 5.322, 11.131], [1.041, 0.246, 0.73], [10.255, 7.801, 5.136], [7.381, 11.581, 7.895], [3.072, 8.116, 9.298], [6.542, 7.784, 8.54], [11.816, 4.255, 4.526], [4.494, 7.465, 0.77], [11.928, 5.845, 8.134], [7.74, 1.577, 12.791], [6.792, 6.876, 4.279], [3.788, 13.449, 7.034], [5.838, 2.889, 4.712], [9.624, 2.914, 1.835], [10.882, 0.386, 6.701], [9.245, 6.937, 1.527], [4.056, 4.013, 8.731], [6.556, 4.445, 0.83], [7.205, 0.989, 7.783], [1.495, 4.367, 0.864], [14.14, 8.765, 11.534], [8.932, 4.115, 6.394], [3.478, 5.516, 5.209], [0.704, 1.719, 4.046]], "Te": [[13.823, 9.339, 6.776], [12.72, 10.586, 2.678], [5.638, 13.212, 10.818], [10.212, 2.387, 9.975], [4.032, 1.652, 13.764], [12.266, 5.843, 13.662], [14.121, 13.486, 6.227], [4.504, 9.584, 5.524], [9.255, 8.301, 12.863], [0.555, 4.711, 7.139], [12.589, 11.918, 9.789]]}}, "run_times": ["melt and quench on a learned NEP in LAMMPS, and an anneal on PET-MAD-S 1.6, 6 runs (99 to 101 atoms): 1,042 to 1,089 s each on 4 vCPUs (Intel Xeon).", "r²SCAN+rVV10 relaxation in VASP, 6 runs (99 to 101 atoms): 309 to 1,557 s each on 16 vCPUs (AMD EPYC, Intel Xeon).", "r²SCAN response to a field in VASP, 4 runs (99 to 101 atoms): 1,604 to 5,087 s each on 16 vCPUs (AMD EPYC, Intel Xeon).", "r²SCAN+rVV10 elastic constants in VASP, 6 runs (99 to 101 atoms): 659 to 1,147 s each on 16 vCPUs (AMD EPYC, Intel Xeon).", "HSE06 levels in VASP, 4 runs (99 to 101 atoms): 157 to 279 s each on 16 vCPUs (AMD EPYC, Intel Xeon).", "r²SCAN optical spectrum in VASP, 4 runs (99 to 101 atoms): 375 to 502 s each on 16 vCPUs (AMD EPYC, Intel Xeon).", "r²SCAN+rVV10 force constants in VASP, 3 runs (99 to 101 atoms): 551 to 2,365 s each on 16 vCPUs (AMD EPYC)."]}